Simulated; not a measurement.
{"formula": "CaB2TeO6", "space_group": "R-3", "property": "elastic stiffness", "method": {"name": "r²SCAN, from the stresses under strains of about 1% with the atoms relaxed, at 0 K", "program": "dft", "known_error": "In our tests of r²SCAN on semiconductors and insulators without moments, the bulk modulus was typically 6% from the measured one (167 crystals), and the shear modulus 4%, mostly too high (57)."}, "notes": ["The constants are the independent ones, in Voigt's notation, with x along a and y in the plane of a and b.", "The first three moduli are a polycrystal's, as Hill's means of Reuss's and Voigt's bounds, and they give the sound speeds and the Debye temperature. The hydrostatic bulk modulus is a single crystal's, in the limit of zero pressure. The minimum conductivity is Cahill's estimate of what vibrations alone would carry in the same solid fully disordered, at high temperature, and isn't the crystal's.", "An elastically stable crystal can still have unstable vibrations.", "The values leave out spin–orbit coupling.", "The remaining notes are on the crystal's structure and ground state.", "The gap in r²SCAN is typically 20 to 30% too narrow, by our tests.", "With spin–orbit coupling a gap in r²SCAN is usually too narrow, so it needn't be nearer the real one than the gap without."], "values": {"bulk_modulus_GPa": 117, "shear_modulus_GPa": 50.2, "young_modulus_GPa": 132, "poisson_ratio": 0.31, "elastically_stable": true, "elastic_constants_GPa": {"C11": 228, "C12": 92.0, "C13": 82.6, "C33": 130, "C44": 49.3, "C14": 22.6, "C15": -7.3}, "density_g_per_cm3": 4.02, "hydrostatic_bulk_modulus_GPa": 112, "bulk_modulus_bounds_GPa": [112, 122], "shear_modulus_bounds_GPa": [45.3, 55.2], "universal_anisotropy_index": 1.2, "bulk_over_shear_modulus": 2.33, "young_moduli_along_x_y_z_GPa": [148, 148, 86.9], "linear_compressibilities_along_x_y_z_per_TPa": [1.69, 1.69, 5.56], "longitudinal_sound_speed_km_per_s": 6.77, "transverse_sound_speed_km_per_s": 3.54, "mean_sound_speed_km_per_s": 3.96, "debye_temperature_K": 518, "minimum_lattice_thermal_conductivity_W_per_m_K": 1.5}, "structure": {"cell": {"a": 4.964, "c": 16.584}, "sites": [["Ca", "3a", 0, 0, 0], ["B", "6c", 0, 0, 0.2437], ["Te", "3b", 0, 0, 0.5], ["O", "18f", 0.0145, 0.2846, 0.2452]], "relaxed_in": "r²SCAN", "starting_structure": "a calculated one from the Open Quantum Materials Database"}, "ground_state": {"method": "r²SCAN", "program": "dft", "energy_above_hull_meV_per_atom": 116, "magnetic_order": "none"}, "run_times": {"this_property": ["r²SCAN relaxation in a fixed cell for the elastic constants, 5 runs (10 atoms, 196 k-points): from 6 s (1 step) to 12 s (4 steps) on 16 vCPUs (AMD EPYC), summing to 51 s."]}}